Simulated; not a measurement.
{"material": "HfRh on 6H-SiC(000-1)", "family": "contacts to silicon carbide", "design": {"semiconductor": "6H-SiC", "face": "(000-1)", "contact": "HfRh"}, "name": "HfRh on 6H-SiC(000-1)", "semiconductor": "6H-SiC", "semiconductor_face": "(000-1)", "contact": "HfRh", "contact_structure": "relaxed from COD 1522742", "contact_space_group": "Pm-3m", "spin": "none, so any magnetic order is left out", "terminating_element": null, "segregated_element": null, "method": "Periodic cells of alternating semiconductor and contact, each with two interfaces and its own orientation of the contact, which takes the strain. The learned potential PET-MAD chose each cell's endings and arrangement. Our DFT code then relaxed all but the semiconductor's middle in r²SCAN (PAW, 480 eV). A barrier joins r²SCAN's Fermi level to the bulk's HSE06 band edges through the electrostatic potential in that middle, with spin–orbit coupling in the valence edge. It is the named face's, and the interface energy is the mean of that face's and the opposite one's. The interface energy is against the bulk semiconductor and the strained contact, whose strain energy is the learned potential's, at the chemical potentials given, which are in the middle of any range that is left free, and against the pure element for any added atoms. That with no reservoir has each cell at the potentials that favour it least, of those that the two crystals allow. A relaxation has settled once its forces are under 0.12 eV/Å and the next step promises under 0.03 eV, or once they are under 0.35 eV/Å and two steps have gained under 0.03 eV.", "check_against_measurements": {"summary": "This method failed its comparison with measurements on such contacts. Against 8 published barriers of cleanly laid or reacted contacts on bare 6H-SiC, it was 0.39 eV off (root mean square), and 0.18 eV too high on average. Seven more, on oxygen-covered 3C-SiC, were 0.71 eV too low. Over all 15, the difference between two contacts was 0.51 eV off, which is worse than the 0.41 eV of predicting none, and had the right sign in only 12 of 23 pairs that differ by 0.2 eV or more. Most compounds, and interface energies, are unchecked. The calculated gaps are 0.11 to 0.14 eV under the measured ones in Hara's thesis (Kyoto University). So these values are this method's, and aren't known to be a real contact's.", "properties": {}}, "notes": ["on this polar face the barrier is rough, as the potential's slope in the semiconductor's middle is followed in a straight line to the face", "every interface is clean and at 0 K; the search lets the outer 3 to 4 Å of each crystal mix, which for a reactive metal can take up most or all of the contact, as that may be only 11 Å thick", "the search is short and can miss the lowest arrangement, and the barriers have no image lowering or band bending", "the k-mesh is shifted to leave out the zone's centre, so states at a band's very edge aren't sampled; a negative barrier means that the Fermi level lies in the band, and its size is rough", "VASP supplied the band edges' small steps from the k-mesh to the true extrema, and the spin–orbit shift", "the search could add or remove outer atoms, so the element that meets the contact needn't be the one that usually ends this face"], "caution": "Some of these results are doubtful; see the notes after them.", "electron_barrier_eV": 1.88, "hole_barrier_eV": 1.03, "hse06_band_gap_eV": 2.91, "interface_energy_J_per_m2": 1.34, "interface_energy_with_no_reservoir_J_per_m2": 1.96, "values_are": "means over the cells", "cells_without_a_result": 0, "barrier_standard_error_eV": 0.19, "barrier_standard_error_is": "from the 0.27 eV by which such a contact's cells usually scatter", "chemical_potentials_against_the_elements_eV": {"Si": -0.36, "C": -0.36, "Hf": -0.87, "Rh": -0.87}, "cells": [{"contact_face": "(111)", "contact_strains_percent": [0.3, 0.3], "area_angstrom2": 73.8, "formula": "C72Hf27Rh31Si77", "electron_barrier_eV": 1.87, "hole_barrier_eV": 1.04, "interface_energy_J_per_m2": 1.36, "rough_electron_barrier_at_the_opposite_face_eV": 1.15, "k_mesh": [4, 4, 1], "largest_force_eV_per_angstrom": 0.302, "relaxation_settled": true, "thickest_mixed_layer_angstrom": 0.0, "contact_atoms": 58, "contact_atoms_over_3.6_angstrom_from_the_semiconductors": 37, "structure_from_the_learned_potential": {"lattice_angstrom": [[9.23, 0.0, 0.0], [4.615, 7.993, 0.0], [2.25, 3.327, 35.048]], "species": ["Hf", "Hf", "Hf", "Hf", "Rh", "Rh", "Rh", "Rh", "Hf", "Hf", "Hf", "Hf", "Rh", "Rh", "Rh", "Rh", "Rh", "Si", "Si", "Si", "Si", "Si", "Si", "Si", "Si", "Si", "C", "C", "C", "C", "C", "C", "C", "C", "C", "Si", "Si", "Si", "Si", "Si", "Si", "Si", "Si", "Si", "C", "C", "C", "C", "C", "C", "C", "C", "C", "Si", "Si", "Si", "Si", "Si", "Si", "Si", "Si", "Si", "C", "C", "C", "C", "C", "C", "C", "C", "C", "Si", "Si", "Si", "Si", "Si", "Si", "Si", "Si", "Si", "C", "C", "C", "C", "C", "C", "C", "C", "C", "Si", "Si", "Si", "Si", "Si", "Si", "Si", "Si", "Si", "C", "C", "C", "C", "C", "C", "C", "C", "C", "Si", "Si", "Si", "Si", "Si", "Si", "Si", "Si", "Si", "C", "C", "C", "C", "C", "C", "C", "C", "C", "Si", "Si", "Si", "Si", "Si", "Si", "Si", "Si", "Si", "C", "C", "C", "C", "C", "C", "C", "C", "C", "Si", "Si", "Si", "Si", "Si", "Si", "Si", "Si", "Si", "C", "C", "C", "C", "C", "C", "C", "C", "C", "Si", "Si", "Si", "Si", "Rh", "Si", "Hf", "Hf", "Hf", "Rh", "Rh", "Rh", "Rh", "Rh", "Hf", "Hf", "Hf", "Hf", "Rh", "Rh", "Rh", "Rh", "Hf", "Hf", "Hf", "Hf", "Rh", "Rh", "Rh", "Rh", "Hf", "Hf", "Hf", "Hf", "Rh", "Rh", "Rh", "Rh", "Hf", "Hf", "Hf", "Hf", "Rh", "Rh", "Rh", "Rh"], "cartesian_positions_angstrom": [[10.759, 7.107, -15.224], [3.856, 3.029, -15.117], [8.476, 3.044, -15.106], [6.15, 6.962, -14.607], [3.678, 5.644, -14.39], [8.624, 5.624, -14.395], [1.521, 1.777, -14.21], [6.155, 1.675, -14.421], [10.772, 4.495, -13.246], [6.157, 4.067, -13.012], [8.352, 0.527, -13.076], [3.951, 0.523, -13.057], [10.771, 7.055, -12.564], [3.633, 3.205, -12.458], [8.678, 3.209, -12.442], [4.705, 6.254, -12.047], [7.599, 6.244, -12.049], [6.155, 1.76, -10.485], [3.107, 1.831, -10.429], [9.197, 1.827, -10.426], [9.287, 7.108, -10.413], [12.25, 7.108, -10.413], [4.588, 4.386, -10.374], [7.717, 4.384, -10.371], [6.154, 7.162, -10.383], [10.766, 4.422, -10.366], [1.538, 0.939, -9.835], [7.685, 0.89, -9.793], [4.62, 0.892, -9.796], [6.152, 3.53, -9.79], [7.706, 6.212, -9.783], [4.602, 6.212, -9.782], [10.768, 6.2, -9.717], [3.067, 3.556, -9.683], [9.238, 3.554, -9.682], [1.539, 0.907, -7.903], [7.688, 0.891, -7.888], [4.619, 0.892, -7.89], [6.153, 3.542, -7.878], [7.694, 6.217, -7.882], [4.614, 6.218, -7.882], [10.768, 6.213, -7.838], [3.075, 3.554, -7.82], [9.232, 3.553, -7.82], [3.073, 0.004, -7.281], [0.005, 0.004, -7.28], [6.154, 5.327, -7.274], [6.153, 0.005, -7.258], [4.621, 2.659, -7.248], [7.685, 2.659, -7.247], [9.223, 5.336, -7.236], [3.084, 5.336, -7.236], [1.539, 2.66, -7.228], [0.003, 0.002, -5.364], [1.54, 2.66, -5.338], [3.081, 5.333, -5.341], [3.075, 0.002, -5.364], [4.619, 2.662, -5.348], [6.155, 5.329, -5.359], [6.154, 0.003, -5.354], [7.689, 2.662, -5.348], [9.228, 5.333, -5.342], [7.694, 0.886, -4.726], [9.229, 3.553, -4.72], [10.769, 6.219, -4.721], [1.539, 0.884, -4.724], [3.08, 3.553, -4.72], [4.62, 6.22, -4.727], [4.614, 0.886, -4.726], [6.154, 3.555, -4.723], [7.689, 6.221, -4.727], [7.692, 0.888, -2.831], [9.23, 3.553, -2.831], [10.768, 6.217, -2.831], [1.538, 0.888, -2.831], [3.077, 3.553, -2.831], [4.615, 6.217, -2.831], [4.615, 0.888, -2.831], [6.153, 3.553, -2.831], [7.692, 6.217, -2.831], [6.153, 1.776, -2.204], [7.692, 4.441, -2.204], [9.23, 7.105, -2.204], [9.23, 1.776, -2.204], [10.768, 4.441, -2.204], [12.307, 7.105, -2.204], [3.077, 1.776, -2.204], [4.615, 4.441, -2.204], [6.153, 7.105, -2.204], [6.153, 1.776, -0.317], [7.692, 4.441, -0.317], [9.23, 7.105, -0.317], [9.23, 1.776, -0.317], [10.768, 4.441, -0.317], [12.307, 7.105, -0.317], [3.077, 1.776, -0.317], [4.615, 4.441, -0.317], [6.153, 7.105, -0.317], [0.0, 0.0, 0.307], [1.538, 2.664, 0.307], [3.077, 5.329, 0.307], [3.077, 0.0, 0.307], [4.615, 2.664, 0.307], [6.153, 5.329, 0.307], [6.153, 0.0, 0.307], [7.692, 2.664, 0.307], [9.23, 5.329, 0.307], [0.0, 0.0, 2.2], [1.538, 2.664, 2.2], [3.077, 5.329, 2.2], [3.077, 0.0, 2.2], [4.615, 2.664, 2.2], [6.153, 5.329, 2.2], [6.153, 0.0, 2.2], [7.692, 2.664, 2.2], [9.23, 5.329, 2.2], [6.153, 1.776, 2.831], [7.692, 4.441, 2.831], [9.23, 7.105, 2.831], [9.23, 1.776, 2.831], [10.768, 4.441, 2.831], [12.307, 7.105, 2.831], [3.077, 1.776, 2.831], [4.615, 4.441, 2.831], [6.153, 7.105, 2.831], [6.153, 1.768, 4.72], [7.698, 4.441, 4.736], [9.216, 7.102, 4.709], [9.247, 1.774, 4.733], [10.77, 4.424, 4.719], [12.31, 7.107, 4.7], [3.064, 1.771, 4.73], [4.611, 4.44, 4.728], [6.157, 7.12, 4.738], [7.71, 0.888, 5.317], [9.235, 3.545, 5.377], [10.764, 6.207, 5.268], [1.542, 0.893, 5.415], [3.078, 3.54, 5.37], [4.619, 6.226, 5.337], [4.597, 0.886, 5.324], [6.153, 3.55, 5.35], [7.683, 6.218, 5.376], [10.763, 6.228, 7.118], [6.153, 3.54, 7.232], [4.605, 6.263, 7.225], [4.592, 0.856, 7.212], [7.721, 0.861, 7.204], [3.067, 3.536, 7.283], [9.255, 3.538, 7.295], [7.681, 6.242, 7.291], [1.543, 0.9, 7.385], [6.158, -0.001, 7.654], [12.295, 5.345, 7.742], [9.242, 5.34, 7.793], [7.688, 2.644, 7.845], [4.634, 2.636, 7.864], [6.115, 5.32, 7.871], [0.001, 0.002, 7.944], [7.698, 7.991, 7.964], [10.78, 2.688, 8.001], [12.112, 5.64, 9.601], [7.435, 2.248, 9.673], [9.593, 5.662, 9.651], [4.963, 2.252, 9.693], [10.832, 7.887, 9.717], [5.785, 5.349, 9.72], [8.105, 7.861, 10.202], [10.839, 3.23, 10.236], [13.52, 7.88, 10.223], [6.238, 3.64, 11.177], [3.674, 2.265, 11.662], [8.784, 2.294, 11.604], [6.273, 6.564, 11.656], [10.905, 6.221, 11.782], [8.485, 4.983, 12.103], [3.986, 4.952, 12.129], [6.21, 1.006, 12.184], [1.602, 1.011, 12.617], [10.844, 3.701, 13.416], [13.122, 7.672, 13.368], [8.55, 7.672, 13.417], [6.178, 3.727, 13.794], [8.449, 2.411, 14.297], [10.832, 6.347, 14.277], [3.963, 2.394, 14.377], [6.215, 6.303, 14.349], [1.608, 1.084, 15.309], [3.856, 5.059, 15.195], [6.218, 0.967, 15.127], [8.576, 5.046, 15.181], [6.162, 3.709, 16.381], [8.511, 7.716, 16.171], [10.831, 3.721, 16.194], [13.091, 7.701, 16.151], [8.515, 2.387, 17.013], [10.81, 6.365, 17.11], [3.823, 2.389, 17.351], [6.145, 6.435, 17.096], [3.821, 4.994, 18.168], [1.583, 1.071, 18.086], [8.473, 5.089, 17.999], [6.068, 1.046, 18.063], [5.917, 3.635, 19.294], [8.401, 7.76, 19.231], [10.831, 3.68, 19.19], [13.034, 7.724, 18.885]]}, "structure_relaxed_in_r2scan": {"lattice_angstrom": [[9.23, 0.0, 0.0], [4.615, 7.993, 0.0], [2.144, 3.353, 35.039]], "species": ["Hf", "Hf", "Hf", "Hf", "Rh", "Rh", "Rh", "Rh", "Hf", "Hf", "Hf", "Hf", "Rh", "Rh", "Rh", "Rh", "Rh", "Si", "Si", "Si", "Si", "Si", "Si", "Si", "Si", "Si", "C", "C", "C", "C", "C", "C", "C", "C", "C", "Si", "Si", "Si", "Si", "Si", "Si", "Si", "Si", "Si", "C", "C", "C", "C", "C", "C", "C", "C", "C", "Si", "Si", "Si", "Si", "Si", "Si", "Si", "Si", "Si", "C", "C", "C", "C", "C", "C", "C", "C", "C", "Si", "Si", "Si", "Si", "Si", "Si", "Si", "Si", "Si", "C", "C", "C", "C", "C", "C", "C", "C", "C", "Si", "Si", "Si", "Si", "Si", "Si", "Si", "Si", "Si", "C", "C", "C", "C", "C", "C", "C", "C", "C", "Si", "Si", "Si", "Si", "Si", "Si", "Si", "Si", "Si", "C", "C", "C", "C", "C", "C", "C", "C", "C", "Si", "Si", "Si", "Si", "Si", "Si", "Si", "Si", "Si", "C", "C", "C", "C", "C", "C", "C", "C", "C", "Si", "Si", "Si", "Si", "Si", "Si", "Si", "Si", "Si", "C", "C", "C", "C", "C", "C", "C", "C", "C", "Si", "Si", "Si", "Si", "Rh", "Si", "Hf", "Hf", "Hf", "Rh", "Rh", "Rh", "Rh", "Rh", "Hf", "Hf", "Hf", "Hf", "Rh", "Rh", "Rh", "Rh", "Hf", "Hf", "Hf", "Hf", "Rh", "Rh", "Rh", "Rh", "Hf", "Hf", "Hf", "Hf", "Rh", "Rh", "Rh", "Rh", "Hf", "Hf", "Hf", "Hf", "Rh", "Rh", "Rh", "Rh"], "cartesian_positions_angstrom": [[10.757, 7.107, -15.29], [3.905, 3.056, -15.053], [8.473, 3.07, -15.036], [6.178, 6.862, -14.478], [3.658, 5.707, -14.412], [8.668, 5.652, -14.425], [1.512, 1.783, -14.2], [6.178, 1.61, -14.475], [10.774, 4.64, -13.2], [6.164, 3.572, -12.678], [8.429, 0.558, -13.069], [3.924, 0.575, -13.034], [10.791, 7.207, -12.629], [3.525, 3.241, -12.448], [8.792, 3.235, -12.428], [4.684, 6.257, -12.058], [7.63, 6.245, -12.068], [6.154, 1.754, -10.509], [3.114, 1.839, -10.409], [9.194, 1.832, -10.407], [9.29, 7.098, -10.44], [12.25, 7.102, -10.437], [4.564, 4.383, -10.368], [7.745, 4.386, -10.365], [6.161, 7.156, -10.419], [10.768, 4.417, -10.402], [1.542, 0.93, -9.836], [7.681, 0.881, -9.786], [4.625, 0.88, -9.79], [6.155, 3.542, -9.798], [7.71, 6.214, -9.79], [4.603, 6.215, -9.793], [10.768, 6.195, -9.725], [3.054, 3.553, -9.649], [9.254, 3.551, -9.651], [1.538, 0.917, -7.902], [7.691, 0.888, -7.892], [4.615, 0.887, -7.892], [6.149, 3.547, -7.891], [7.698, 6.217, -7.889], [4.61, 6.214, -7.891], [10.767, 6.217, -7.854], [3.069, 3.555, -7.807], [9.236, 3.551, -7.81], [3.066, 0.003, -7.279], [0.009, 0.0, -7.282], [6.154, 5.332, -7.28], [6.153, 0.006, -7.254], [4.621, 2.659, -7.242], [7.68, 2.662, -7.246], [9.226, 5.336, -7.229], [3.079, 5.34, -7.226], [1.538, 2.661, -7.204], [0.002, -0.003, -5.369], [1.54, 2.656, -5.33], [3.08, 5.334, -5.338], [3.076, -0.002, -5.367], [4.624, 2.656, -5.347], [6.155, 5.328, -5.367], [6.155, 0.006, -5.359], [7.684, 2.657, -5.352], [9.226, 5.331, -5.34], [7.696, 0.883, -4.724], [9.225, 3.548, -4.72], [10.766, 6.225, -4.721], [1.539, 0.877, -4.722], [3.084, 3.55, -4.719], [4.623, 6.218, -4.725], [4.614, 0.88, -4.723], [6.155, 3.557, -4.723], [7.687, 6.219, -4.724], [7.692, 0.888, -2.831], [9.23, 3.553, -2.831], [10.768, 6.217, -2.831], [1.538, 0.888, -2.831], [3.077, 3.553, -2.831], [4.615, 6.217, -2.831], [4.615, 0.888, -2.831], [6.153, 3.553, -2.831], [7.692, 6.217, -2.831], [6.153, 1.776, -2.204], [7.692, 4.441, -2.204], [9.23, 7.105, -2.204], [9.23, 1.776, -2.204], [10.768, 4.441, -2.204], [12.307, 7.105, -2.204], [3.077, 1.776, -2.204], [4.615, 4.441, -2.204], [6.153, 7.105, -2.204], [6.153, 1.776, -0.317], [7.692, 4.441, -0.317], [9.23, 7.105, -0.317], [9.23, 1.776, -0.317], [10.768, 4.441, -0.317], [12.307, 7.105, -0.317], [3.077, 1.776, -0.317], [4.615, 4.441, -0.317], [6.153, 7.105, -0.317], [0.0, 0.0, 0.307], [1.538, 2.664, 0.307], [3.077, 5.329, 0.307], [3.077, 0.0, 0.307], [4.615, 2.664, 0.307], [6.153, 5.329, 0.307], [6.153, 0.0, 0.307], [7.692, 2.664, 0.307], [9.23, 5.329, 0.307], [0.0, 0.0, 2.2], [1.538, 2.664, 2.2], [3.077, 5.329, 2.2], [3.077, 0.0, 2.2], [4.615, 2.664, 2.2], [6.153, 5.329, 2.2], [6.153, 0.0, 2.2], [7.692, 2.664, 2.2], [9.23, 5.329, 2.2], [6.153, 1.776, 2.831], [7.692, 4.441, 2.831], [9.23, 7.105, 2.831], [9.23, 1.776, 2.831], [10.768, 4.441, 2.831], [12.307, 7.105, 2.831], [3.077, 1.776, 2.831], [4.615, 4.441, 2.831], [6.153, 7.105, 2.831], [6.162, 1.778, 4.72], [7.7, 4.429, 4.731], [9.222, 7.114, 4.705], [9.231, 1.781, 4.728], [10.778, 4.428, 4.718], [12.325, 7.1, 4.709], [3.066, 1.763, 4.729], [4.603, 4.447, 4.734], [6.163, 7.128, 4.737], [7.704, 0.881, 5.318], [9.242, 3.548, 5.368], [10.768, 6.214, 5.268], [1.526, 0.904, 5.397], [3.079, 3.53, 5.37], [4.638, 6.224, 5.368], [4.614, 0.896, 5.323], [6.145, 3.56, 5.347], [7.693, 6.212, 5.342], [10.771, 6.229, 7.12], [6.151, 3.546, 7.228], [4.618, 6.257, 7.272], [4.592, 0.867, 7.212], [7.702, 0.863, 7.204], [3.054, 3.535, 7.285], [9.245, 3.532, 7.276], [7.702, 6.263, 7.237], [1.53, 0.899, 7.36], [6.149, -0.006, 7.668], [12.288, 5.341, 7.787], [9.248, 5.336, 7.759], [7.677, 2.645, 7.852], [4.623, 2.65, 7.854], [6.174, 5.329, 7.884], [-0.016, 0.008, 7.946], [7.691, 7.996, 7.94], [10.761, 2.682, 7.985], [12.0, 5.692, 9.624], [7.366, 2.281, 9.674], [9.486, 5.674, 9.607], [4.905, 2.281, 9.682], [10.743, 7.938, 9.745], [6.254, 5.342, 9.723], [8.046, 7.904, 10.184], [10.767, 3.274, 10.197], [13.45, 7.897, 10.18], [6.138, 3.63, 11.185], [3.567, 2.307, 11.627], [8.72, 2.32, 11.603], [6.134, 6.64, 11.624], [10.74, 6.241, 11.798], [8.383, 5.005, 12.032], [3.886, 4.996, 12.037], [6.131, 1.021, 12.23], [1.516, 1.048, 12.608], [10.761, 3.705, 13.422], [13.05, 7.695, 13.392], [8.447, 7.695, 13.408], [6.08, 3.784, 13.814], [8.357, 2.464, 14.282], [10.759, 6.364, 14.267], [3.882, 2.45, 14.332], [6.12, 6.323, 14.336], [1.508, 1.087, 15.314], [3.782, 5.098, 15.32], [6.145, 0.959, 15.162], [8.509, 5.08, 15.2], [6.095, 3.737, 16.393], [8.427, 7.746, 16.122], [10.753, 3.759, 16.175], [13.012, 7.741, 16.155], [8.508, 2.449, 16.993], [10.692, 6.382, 17.166], [3.749, 2.421, 17.131], [6.09, 6.449, 17.085], [3.734, 5.032, 18.206], [1.537, 1.101, 18.089], [8.388, 5.116, 17.98], [5.985, 1.087, 18.054], [5.744, 3.665, 19.258], [8.375, 7.738, 18.942], [10.72, 3.725, 19.055], [12.972, 7.765, 18.858]]}}, {"contact_face": "(111)", "contact_strains_percent": [2.1, 2.1], "area_angstrom2": 57.4, "formula": "C56Hf19Rh22Si62", "electron_barrier_eV": 1.88, "hole_barrier_eV": 1.03, "interface_energy_J_per_m2": 1.33, "rough_electron_barrier_at_the_opposite_face_eV": 0.86, "k_mesh": [4, 4, 1], "largest_force_eV_per_angstrom": 0.099, "relaxation_settled": true, "thickest_mixed_layer_angstrom": 1.9, "contact_atoms": 41, "contact_atoms_over_3.6_angstrom_from_the_semiconductors": 23, "structure_from_the_learned_potential": {"lattice_angstrom": [[6.153, 5.329, 0.0], [-7.692, 2.664, 0.0], [5.766, 0.56, 34.563]], "species": ["Hf", "Hf", "Hf", "Rh", "Rh", "Rh", "Hf", "Hf", "Hf", "Rh", "Rh", "Rh", "Rh", "Si", "Si", "Si", "Si", "Si", "Si", "Si", "C", "C", "C", "C", "C", "C", "C", "Si", "Si", "Si", "Si", "Si", "Si", "Si", "C", "C", "C", "C", "C", "C", "C", "Si", "Si", "Si", "Si", "Si", "Si", "Si", "C", "C", "C", "C", "C", "C", "C", "Si", "Si", "Si", "Si", "Si", "Si", "Si", "C", "C", "C", "C", "C", "C", "C", "Si", "Si", "Si", "Si", "Si", "Si", "Si", "C", "C", "C", "C", "C", "C", "C", "Si", "Si", "Si", "Si", "Si", "Si", "Si", "C", "C", "C", "C", "C", "C", "C", "Si", "Si", "Si", "Si", "Si", "Si", "Si", "C", "C", "C", "C", "C", "C", "C", "Si", "Si", "Si", "Si", "Si", "Si", "Si", "C", "C", "C", "C", "C", "C", "C", "Si", "Si", "Si", "Si", "Si", "Rh", "Hf", "Rh", "Rh", "Si", "Hf", "Hf", "Hf", "Rh", "Rh", "Rh", "Hf", "Hf", "Hf", "Rh", "Rh", "Rh", "Hf", "Hf", "Hf", "Rh", "Rh", "Rh", "Hf", "Hf", "Hf", "Rh", "Rh", "Rh"], "cartesian_positions_angstrom": [[-0.432, 2.254, -15.373], [1.167, 6.747, -14.991], [-3.607, 5.79, -14.791], [-2.829, 3.064, -14.527], [-1.469, 7.568, -14.318], [1.432, 4.047, -14.224], [-0.981, 4.946, -13.238], [3.766, 5.962, -13.134], [-5.739, 3.915, -13.06], [-0.5, 2.355, -12.764], [1.144, 6.495, -12.449], [3.224, 3.515, -12.135], [-3.092, 3.553, -11.961], [-0.025, 1.793, -10.49], [0.025, 7.101, -10.432], [1.538, 4.472, -10.457], [4.623, 4.435, -10.4], [-3.103, 1.762, -10.356], [-1.53, 4.425, -10.351], [-4.62, 4.453, -10.323], [-6.176, 3.558, -9.817], [-1.525, 6.225, -9.798], [0.024, 3.56, -9.779], [-1.538, 0.883, -9.786], [3.068, 3.57, -9.749], [1.534, 6.21, -9.722], [-3.08, 3.548, -9.701], [-6.162, 3.556, -7.892], [-1.534, 6.22, -7.882], [0.01, 3.555, -7.878], [-1.539, 0.887, -7.88], [1.534, 6.213, -7.845], [3.075, 3.563, -7.858], [-3.076, 3.552, -7.828], [-1.538, 7.995, -7.268], [1.541, 2.663, -7.259], [-0.006, 5.327, -7.249], [-1.53, 2.663, -7.257], [-3.074, 5.336, -7.255], [3.08, 5.333, -7.244], [-4.625, 2.668, -7.252], [-4.62, 2.667, -5.348], [-3.074, 5.334, -5.349], [-1.532, 2.663, -5.351], [-0.002, 5.329, -5.349], [0.002, 0.001, -5.357], [1.539, 2.664, -5.354], [3.079, 5.331, -5.346], [-6.156, 3.554, -4.724], [3.076, 3.553, -4.724], [-3.075, 3.553, -4.728], [-1.537, 6.22, -4.724], [-1.535, 0.888, -4.724], [0.002, 3.553, -4.724], [1.537, 6.218, -4.724], [-6.153, 3.553, -2.831], [3.077, 3.553, -2.831], [-3.077, 3.553, -2.831], [-1.538, 6.217, -2.831], [-1.538, 0.888, -2.831], [0.0, 3.553, -2.831], [1.538, 6.217, -2.831], [0.0, 1.776, -2.204], [1.538, 4.441, -2.204], [-4.615, 4.441, -2.204], [4.615, 4.441, -2.204], [-3.077, 1.776, -2.204], [-1.538, 4.441, -2.204], [0.0, 7.105, -2.204], [0.0, 1.776, -0.317], [1.538, 4.441, -0.317], [-4.615, 4.441, -0.317], [4.615, 4.441, -0.317], [-3.077, 1.776, -0.317], [-1.538, 4.441, -0.317], [0.0, 7.105, -0.317], [-4.615, 2.664, 0.307], [-3.077, 5.329, 0.307], [-1.538, 2.664, 0.307], [0.0, 5.329, 0.307], [0.0, 0.0, 0.307], [1.538, 2.664, 0.307], [3.077, 5.329, 0.307], [-4.615, 2.664, 2.2], [-3.077, 5.329, 2.2], [-1.538, 2.664, 2.2], [0.0, 5.329, 2.2], [0.0, 0.0, 2.2], [1.538, 2.664, 2.2], [3.077, 5.329, 2.2], [0.0, 1.776, 2.831], [1.538, 4.441, 2.831], [-4.615, 4.441, 2.831], [4.615, 4.441, 2.831], [-3.077, 1.776, 2.831], [-1.538, 4.441, 2.831], [0.0, 7.105, 2.831], [0.004, 1.784, 4.71], [1.54, 4.448, 4.728], [-4.613, 4.448, 4.718], [4.618, 4.43, 4.72], [-3.088, 1.772, 4.724], [-1.538, 4.436, 4.722], [0.001, 7.091, 4.737], [-6.149, 3.549, 5.313], [3.077, 3.565, 5.356], [-3.081, 3.549, 5.344], [-1.543, 6.198, 5.376], [-1.539, 0.883, 5.307], [0.005, 3.562, 5.336], [1.541, 6.211, 5.404], [-1.529, 0.884, 7.17], [-6.146, 3.578, 7.185], [-3.084, 3.542, 7.234], [0.028, 3.573, 7.24], [3.05, 3.566, 7.266], [-1.543, 6.182, 7.293], [1.528, 6.2, 7.348], [-1.526, 7.987, 7.765], [1.53, 2.658, 7.815], [-1.516, 2.66, 7.76], [-4.629, 2.671, 7.863], [-3.13, 5.305, 7.867], [-0.017, 5.315, 7.968], [3.133, 5.356, 7.933], [0.015, 0.275, 9.604], [-1.176, 2.436, 9.592], [-3.657, 5.168, 9.691], [-4.759, 2.98, 9.731], [3.559, 5.592, 9.839], [1.365, 2.285, 9.952], [-0.199, 5.151, 10.228], [-2.501, 6.684, 11.064], [1.846, 6.444, 11.274], [-0.071, 2.746, 11.876], [-2.719, 3.434, 11.648], [2.55, 3.776, 11.935], [-6.386, 2.798, 12.092], [0.185, 4.921, 13.146], [-1.425, 0.904, 13.018], [-4.495, 4.158, 13.525], [-2.339, 5.971, 13.655], [-3.953, 1.41, 13.906], [0.822, 2.352, 14.383], [-6.44, 2.218, 14.901], [2.807, 4.237, 14.728], [-1.875, 3.345, 14.723], [0.067, 4.934, 15.803], [-4.217, 3.907, 16.032], [-1.351, 0.485, 15.646], [0.785, 1.863, 16.947], [-3.902, 1.174, 16.851], [-2.426, 5.954, 16.435], [-6.44, 2.018, 17.707], [2.688, 3.9, 17.462], [-1.746, 2.842, 17.626], [0.277, 4.605, 18.727], [-4.391, 3.559, 18.742], [-1.368, 0.225, 18.557]]}, "structure_relaxed_in_r2scan": {"lattice_angstrom": [[6.153, 5.329, 0.0], [-7.692, 2.664, 0.0], [5.604, 0.442, 34.537]], "species": ["Hf", "Hf", "Hf", "Rh", "Rh", "Rh", "Hf", "Hf", "Hf", "Rh", "Rh", "Rh", "Rh", "Si", "Si", "Si", "Si", "Si", "Si", "Si", "C", "C", "C", "C", "C", "C", "C", "Si", "Si", "Si", "Si", "Si", "Si", "Si", "C", "C", "C", "C", "C", "C", "C", "Si", "Si", "Si", "Si", "Si", "Si", "Si", "C", "C", "C", "C", "C", "C", "C", "Si", "Si", "Si", "Si", "Si", "Si", "Si", "C", "C", "C", "C", "C", "C", "C", "Si", "Si", "Si", "Si", "Si", "Si", "Si", "C", "C", "C", "C", "C", "C", "C", "Si", "Si", "Si", "Si", "Si", "Si", "Si", "C", "C", "C", "C", "C", "C", "C", "Si", "Si", "Si", "Si", "Si", "Si", "Si", "C", "C", "C", "C", "C", "C", "C", "Si", "Si", "Si", "Si", "Si", "Si", "Si", "C", "C", "C", "C", "C", "C", "C", "Si", "Si", "Si", "Si", "Si", "Rh", "Hf", "Rh", "Rh", "Si", "Hf", "Hf", "Hf", "Rh", "Rh", "Rh", "Hf", "Hf", "Hf", "Rh", "Rh", "Rh", "Hf", "Hf", "Hf", "Rh", "Rh", "Rh", "Hf", "Hf", "Hf", "Rh", "Rh", "Rh"], "cartesian_positions_angstrom": [[-0.398, 2.313, -15.381], [1.282, 6.811, -14.938], [-3.566, 5.861, -14.791], [-2.717, 3.259, -14.523], [-1.385, 7.628, -14.354], [1.457, 4.117, -14.246], [-0.968, 5.047, -13.234], [3.898, 6.001, -13.056], [-5.701, 3.925, -13.026], [-0.45, 2.45, -12.763], [1.211, 6.538, -12.446], [3.138, 3.566, -12.062], [-3.092, 3.535, -11.932], [-0.03, 1.793, -10.501], [0.032, 7.088, -10.443], [1.535, 4.462, -10.432], [4.631, 4.432, -10.408], [-3.114, 1.75, -10.352], [-1.527, 4.415, -10.365], [-4.627, 4.441, -10.318], [-6.186, 3.544, -9.811], [-1.524, 6.216, -9.807], [0.018, 3.555, -9.768], [-1.541, 0.879, -9.786], [3.072, 3.561, -9.741], [1.533, 6.2, -9.701], [-3.081, 3.539, -9.698], [-6.167, 3.549, -7.895], [-1.536, 6.214, -7.89], [0.007, 3.551, -7.878], [-1.544, 0.881, -7.883], [1.529, 6.207, -7.838], [3.072, 3.556, -7.859], [-3.081, 3.544, -7.836], [-1.544, 7.988, -7.264], [1.538, 2.656, -7.255], [-0.011, 5.323, -7.241], [-1.535, 2.658, -7.253], [-3.077, 5.33, -7.256], [3.076, 5.326, -7.24], [-4.629, 2.664, -7.246], [-4.623, 2.664, -5.349], [-3.077, 5.33, -5.352], [-1.537, 2.66, -5.352], [-0.007, 5.325, -5.348], [-0.002, -0.003, -5.357], [1.536, 2.66, -5.353], [3.077, 5.326, -5.346], [-6.158, 3.551, -4.723], [3.075, 3.549, -4.724], [-3.078, 3.551, -4.727], [-1.541, 6.217, -4.723], [-1.538, 0.886, -4.724], [-0.001, 3.549, -4.723], [1.536, 6.215, -4.724], [-6.153, 3.553, -2.831], [3.077, 3.553, -2.831], [-3.077, 3.553, -2.831], [-1.538, 6.217, -2.831], [-1.538, 0.888, -2.831], [0.0, 3.553, -2.831], [1.538, 6.217, -2.831], [0.0, 1.776, -2.204], [1.538, 4.441, -2.204], [-4.615, 4.441, -2.204], [4.615, 4.441, -2.204], [-3.077, 1.776, -2.204], [-1.538, 4.441, -2.204], [0.0, 7.105, -2.204], [0.0, 1.776, -0.317], [1.538, 4.441, -0.317], [-4.615, 4.441, -0.317], [4.615, 4.441, -0.317], [-3.077, 1.776, -0.317], [-1.538, 4.441, -0.317], [0.0, 7.105, -0.317], [-4.615, 2.664, 0.307], [-3.077, 5.329, 0.307], [-1.538, 2.664, 0.307], [0.0, 5.329, 0.307], [0.0, 0.0, 0.307], [1.538, 2.664, 0.307], [3.077, 5.329, 0.307], [-4.615, 2.664, 2.2], [-3.077, 5.329, 2.2], [-1.538, 2.664, 2.2], [0.0, 5.329, 2.2], [0.0, 0.0, 2.2], [1.538, 2.664, 2.2], [3.077, 5.329, 2.2], [0.0, 1.776, 2.831], [1.538, 4.441, 2.831], [-4.615, 4.441, 2.831], [4.615, 4.441, 2.831], [-3.077, 1.776, 2.831], [-1.538, 4.441, 2.831], [0.0, 7.105, 2.831], [0.011, 1.786, 4.712], [1.544, 4.449, 4.73], [-4.61, 4.449, 4.72], [4.622, 4.432, 4.722], [-3.083, 1.775, 4.723], [-1.532, 4.439, 4.724], [0.006, 7.092, 4.738], [-6.143, 3.549, 5.311], [3.08, 3.565, 5.353], [-3.074, 3.551, 5.342], [-1.539, 6.203, 5.372], [-1.533, 0.889, 5.303], [0.009, 3.562, 5.338], [1.549, 6.213, 5.396], [-1.521, 0.887, 7.162], [-6.14, 3.576, 7.186], [-3.079, 3.547, 7.23], [0.032, 3.576, 7.245], [3.058, 3.561, 7.262], [-1.535, 6.191, 7.291], [1.542, 6.204, 7.337], [-1.521, 7.998, 7.769], [1.536, 2.653, 7.811], [-1.516, 2.667, 7.779], [-4.618, 2.676, 7.861], [-3.122, 5.309, 7.872], [-0.003, 5.323, 7.95], [3.146, 5.348, 7.927], [0.007, 0.27, 9.605], [-1.208, 2.421, 9.609], [-3.614, 5.158, 9.699], [-4.722, 2.974, 9.723], [3.572, 5.546, 9.818], [1.362, 2.28, 9.985], [-0.13, 5.162, 10.197], [-2.452, 6.654, 11.089], [1.853, 6.433, 11.24], [-0.094, 2.779, 11.848], [-2.762, 3.454, 11.701], [2.586, 3.817, 11.901], [-6.369, 2.81, 12.06], [0.054, 4.967, 13.066], [-1.425, 0.957, 13.05], [-4.597, 4.195, 13.567], [-2.418, 6.018, 13.672], [-4.025, 1.418, 13.901], [0.703, 2.35, 14.392], [-6.498, 2.233, 14.896], [2.67, 4.276, 14.712], [-1.958, 3.386, 14.708], [-0.012, 4.945, 15.749], [-4.307, 3.841, 16.051], [-1.471, 0.486, 15.661], [0.756, 1.808, 16.963], [-4.024, 1.142, 16.818], [-2.517, 5.96, 16.405], [-6.564, 1.964, 17.708], [2.601, 3.844, 17.425], [-1.773, 2.834, 17.591], [0.207, 4.511, 18.675], [-4.472, 3.496, 18.74], [-1.456, 0.236, 18.481]]}}], "notes_on_the_results": {"notes": ["in 1 of its 2 cells the two crystals have mixed, so the interface isn't abrupt: the barrier there is that of the mixed layer found, and not of the contact's own crystal and face, and the interface energy includes the heat of that reaction, as far as this thin cell and short search let it go", "the search could add or remove atoms at the chemical potentials given, as if from a reservoir, and the interface energy includes what that gained; had the two crystals been their only source, with pure elements left over, the same cells would give 1.96 J/m², or less if those elements reacted in turn"]}, "run_times": ["structure search with the learned potential PET-MAD, 2 runs (159 to 207 atoms): 811 to 1,132 s each on 16 vCPUs (AMD EPYC).", "r²SCAN relaxation in our DFT code, 2 runs (159 to 207 atoms): 318 to 1,115 s each on 16 vCPUs (Intel Xeon).", "r²SCAN single point in our DFT code (207 atoms): 1,801 s on 16 vCPUs (Intel Xeon).", "r²SCAN single point in our DFT code (159 atoms): 299 s on 16 vCPUs (Intel Xeon)."]}